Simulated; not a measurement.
{"formula": "Cs2ZnSn3Se8", "space_group": "P2_12_12_1", "property": "relaxed structure and ground state", "method": {"name": "PBEsol", "program": "VASP 6.6.1", "in_general": "The crystal is relaxed with density functional theory in VASP, a plane-wave PAW code, using PBEsol, a GGA functional, with spin. DFT starts from a learned potential's guess (PET-MAD or PET-OMat) where that lies near the starting structure, and from the starting structure too where the guess goes far. A few collinear magnetic orders are tried wherever a moment survives, and the relaxation keeps the starting symmetry unless such an order lowers it. All this is at 0 K, for perfectly ordered crystals, without zero-point energy, spin–orbit coupling, a Hubbard U or long-range dispersion forces. VASP gives the energies, forces and stresses, and our own optimiser moves the atoms and the cell, with the stress corrected for the finite cutoff."}, "values": {"volume_Å3_per_atom": 32.03, "density_g_per_cm3": 4.88, "formation_energy_eV_per_atom": -0.647, "band_gap_eV": 1.0, "least_direct_gap_eV": 1.0, "magnetic_order": "none"}, "structure": {"cell": {"a": 7.772, "b": 12.517, "c": 18.439}, "sites": [["Cs", "4a", 0.2066, 0.1876, 0.1619], ["Cs", "4a", 0.2528, 0.1236, 0.5514], ["Zn", "4a", 0.0155, 1.002, 0.3454], ["Sn", "4a", 0.0024, 0.488, 0.6481], ["Sn", "4a", 0.2164, 0.4276, 0.9853], ["Sn", "4a", 0.2467, 0.4491, 0.3189], ["Se", "4a", 0.0092, 0.1218, 0.9596], ["Se", "4a", 0.0137, 0.1234, 0.7456], ["Se", "4a", 0.0413, 0.9001, 0.2308], ["Se", "4a", 0.0475, 0.8751, 0.4465], ["Se", "4a", 0.2302, 0.6232, 0.1565], ["Se", "4a", 0.2139, 0.3533, 0.855], ["Se", "4a", 0.2313, 0.6267, 0.9496], ["Se", "4a", 0.2477, 0.1355, 0.3537]], "relaxed_in": "PBEsol", "starting_structure": "a measured one from the Crystallography Open Database", "before_relaxation": {"space_group": "P2_12_12_1", "cell": {"a": 7.815, "b": 12.653, "c": 18.375}, "sites": [["Cs", "4a", 0.2308, 0.1818, 0.1561], ["Cs", "4a", 0.2489, 0.1285, 0.5534], ["Zn", "4a", 0.015, 0.9987, 0.3469], ["Sn", "4a", 0.0018, 0.4866, 0.6508], ["Sn", "4a", 0.2285, 0.4298, 0.9851], ["Sn", "4a", 0.2385, 0.4483, 0.3186], ["Se", "4a", 0.0099, 0.1189, 0.9552], ["Se", "4a", 0.0125, 0.1146, 0.7405], ["Se", "4a", 0.0327, 0.8893, 0.2356], ["Se", "4a", 0.0377, 0.8777, 0.4527], ["Se", "4a", 0.2321, 0.62, 0.1561], ["Se", "4a", 0.2399, 0.357, 0.8555], ["Se", "4a", 0.2422, 0.6245, 0.9492], ["Se", "4a", 0.2482, 0.1313, 0.3517]]}}, "measured": ["Measured at an unlisted temperature: a = 7.815 Å, b = 12.653 Å and c = 18.375 Å (Morris et al., Chemistry of Materials, 2013; COD 4001812). The relaxed volume is 1.3% smaller. In the measured cell, the relaxed fractional coordinates put every atom within 0.23 Å of its measured place. One Cs atom's 2 nearest Zn in the measured crystal lie at a mean of 4.49 Å, and in the relaxed one the same atoms lie at a mean of 4.33 Å. Either the calculation or the measurement may be at fault, since published coordinates are often much less sure than the cell."], "notes_on_the_results": {"notes": ["Relaxed Cs₂ZnSn₃Se₈: space group P2_12_12_1, 56 atoms in the primitive cell, 32.03 Å³ per atom, 4.88 g/cm³", "Neighbours: Cs1 has 10 Se at 3.61 to 4.48 Å, 2 Zn at 4.30 and 4.36 Å, 2 Sn at 4.38 and 4.43 Å and 1 Cs at 4.41 Å [2 more Se at 4.72 to 4.84 Å]. Cs2 has 9 Se at 3.65 to 4.03 Å. Zn has 4 Se (1 at 2.44, 2 at 2.46 and 1 at 2.48 Å) [ZnSe₄ tetrahedron, angles 99 to 119°]. Sn1, Sn2 and Sn3 have 4 Se at 2.49 to 2.60 Å [SnSe₄ tetrahedron, angles 96 to 118°]. Se1 and Se7 have 2 Sn at 2.57 to 2.60 Å (84 to 97° apart) and 3 Cs at 3.65 to 4.12 Å. Se2 and Se6 have 2 Sn at 2.56 to 2.59 Å (84 to 95° apart) and 2 Cs at 3.77 to 4.03 Å. Se3 has 1 Zn at 2.48 Å, 1 Sn at 2.50 Å (Zn–Se–Sn 97°) and 3 Cs (1 at 3.69, 1 at 3.83 and 1 at 4.03 Å). Se4 has 1 Zn at 2.46 Å, 1 Sn at 2.49 Å (Zn–Se–Sn 97°) and 3 Cs (1 at 3.66, 1 at 4.00 and 1 at 4.48 Å). Se5 has 1 Zn at 2.44 Å, 1 Sn at 2.51 Å (Zn–Se–Sn 108°) and 1 Cs at 3.72 Å. Se8 has 1 Zn at 2.46 Å, 1 Sn at 2.51 Å (Zn–Se–Sn 99°) and 2 Cs at 3.61 and 3.65 Å. The shortest Sn–Sn distance is 3.45 Å and Zn–Sn 3.71 Å.", "DFT ends in this structure both from the starting structure and from a learned potential's guess.", "Formation energy: −0.647 eV per atom, from bcc Cs (space group Im-3m), hcp Zn (space group P6_3/mmc), white Sn (space group I4_1/amd; PBEsol puts this form 30 meV per atom lower than grey Sn) and trigonal Se (space group P3_121).", "Magnetism: no moments survive from a start with parallel spins.", "Band gap (PBEsol): 1.00 eV, direct, at Γ."]}, "run_times": {"this_calculation": ["The learned potential PET-MAD, first guess at the structure, which DFT may not use (56 atoms): 26 s on 4 vCPUs (AMD EPYC).", "VASP, PBEsol single point, 3 runs (56 atoms): from 12 min (4 k-points, spin-polarised, light settings) to 18 min (12 k-points) on 32 vCPUs, summing to 46 min.", "The learned potential PET-OMat, finite-difference Hessian to precondition DFT's relaxation, 2 runs (56 atoms): 22 to 25 s each on 4 vCPUs.", "VASP, PBEsol relaxation, 2 runs (56 atoms, 4 k-points): 35 min (6 steps) and 73 min (7 steps) on 32 vCPUs (AMD EPYC).", "VASP, PBEsol single point with band energies (56 atoms, 6 k-points, bands at 31 k-points): 98 min on 32 vCPUs (AMD EPYC).", "Together these used 134 vCPU-hours."]}}